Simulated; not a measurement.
{"formula": "EuGe2VO7", "space_group": "C2", "property": "magnetic ground state among collinear orders", "method": {"name": "r²SCAN+U (U = 1 eV on V)", "program": "dft", "known_error": "On oxides and halides with a U in our tests, it told rightly whether a magnet has a net moment or is an antiferromagnet in 158 of 184, missed measured ordered moments by 0.3 μB on average, and gave an order to 10 of 11 that really have none. Its competing phases and elements may have used any of our builds. Put on one zero, their energies agreed within 0.13 meV per atom in nine of ten, but about one magnetic run in fifty ended in another state."}, "notes": ["The moments are spins alone, and a site's is that within a sphere whose radius is about 0.4 of its atom's shortest bond.", "A label such as O4 counts that element's sites, in the structure's order.", "The polarisation is averaged over about 0.1 eV.", "r²SCAN can make the volume of a compound of divalent Eu 5% too small. It also binds trivalent Eu too weakly, by about 0.6 eV for each Eu atom beyond its usual error, in our test against measurement."], "caution": "Some of these results are doubtful; see the notes after them.", "structure": {"cell": {"a": 6.864, "b": 8.564, "c": 4.79, "beta": 99.1}, "sites": [["Eu", "2a", 0, 0, 0], ["Ge", "4c", 0.2254, 0.2732, 0.4265], ["V", "2a", 0, 0.5965, 0], ["O", "2b", 0, 0.1883, 0.5], ["O", "4c", 0.1135, 0.7811, 0.257], ["O", "4c", 0.1898, 0.4441, 0.2295], ["O", "4c", 0.2129, 0.6205, 0.7893]], "relaxed_in": "r²SCAN+U (U = 1 eV on V)", "starting_structure": "a calculated one from the Alexandria database"}, "values": {"magnetic_order": "ferromagnetic", "kind_of_order_is_decided_in_this_method": false, "net_moment_μB_per_formula_unit": 8.0, "magnetisation_T": 0.67, "site_moments_μB": {"Eu": 6.19, "V": 1.31, "O4": -0.04}, "spin_polarisation_at_fermi_level_percent": 100, "whole_band_gap_of_the_insulating_spin_eV": 4.36, "list_of_orders": [{"order": "parallel spins", "energy_meV_per_magnetic_atom": 0}, {"order": "spins opposed in all of the V–V pairs at 4.79 Å, none at 5.49 Å and none of the Eu–V pairs at 5.11 Å", "energy_meV_per_magnetic_atom": 2.6}, {"order": "spins opposed in all of the V–V pairs at 4.79 Å, half at 5.49 Å and none of the Eu–V pairs at 5.11 Å", "energy_meV_per_magnetic_atom": 11.0}, {"order": "Eu opposed to V (spins opposed in none of the V–V pairs at 4.79 Å, none at 5.49 Å and all of the Eu–V pairs at 5.11 Å)", "energy_meV_per_magnetic_atom": 55}]}, "ground_state": {"method": "r²SCAN+U", "program": "dft", "energy_above_hull_meV_per_atom": 64}, "notes_on_the_results": {"notes": ["By their coarse meshes of k-points, the list's energies can be several meV off.", "Its Eu has a moment of about 6 μB, which marks it as trivalent, or nearly so. The real trivalent ion has no moment in its ground state, since its orbital moment, which is left out here, cancels its spin. r²SCAN+U also puts its one empty majority-spin 4f level at or just above the Fermi level, which closes any real gap or makes it far too narrow.", "The magnetic order is undecided, since the lowest states are too close to rank with confidence. One of them has opposed spins and no net moment, and the values are for another.", "This is the lowest state found from 13 collinear starts. The list's distances and energies, per Eu or V atom, are from rougher runs with fewer k-points, on the structure relaxed from parallel spins. With the full k-points, and relaxed only where that promised a gain, the best other state lies 2.6 meV per Eu or V atom higher. The list leaves out further states, from +11.2 up.", "The electrons with a U may settle in several states, and this is the lowest that a search found in this cell.", "It is a half-metal, with its gap in the minority spin. r²SCAN puts europium's filled 4f states too high, which often closes a gap, and then makes its magnetic order and spin polarisation unreliable. In that functional the crystal's electrons nearly fill whole bands, so the real one may well be a semiconductor."]}}